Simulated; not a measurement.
{"formula": "TbHoZn2As2O2", "space_group": "P4mm", "property": "refractive index and optical absorption", "method": {"name": "r²SCAN by independent particles, moved to HSE06's gap, without excitons, local fields, phonons or spin–orbit coupling", "program": "our DFT code", "known_error": "We have no test with 4f electrons held in the core, and in our tests on 54 other crystals with direct gaps over 1.2 eV, it missed the refractive index measured below the gap by 3% on average."}, "notes": ["The 4f electrons of Tb and Ho are held in the core, so every transition from or to them is missing, and the real crystal can absorb light below these onsets.", "The onsets share the error of HSE06's gap. In our tests on six semiconductors with 4f electrons in the core, HSE06's gap was narrower than the measured one, mostly an edge of absorption, by 0.35 eV on average and by up to 0.6.", "The remaining notes are on the crystal's structure and ground state.", "Tb and Ho are calculated as trivalent, with their 4f electrons held in the core, so those moments and levels are left out. Their PAW files are pslibrary's, regenerated with an added f projector that was set by agreement with VASP.", "Tb's filled 4f level can really lie above the anions' bands, and narrow the gap greatly.", "The gap in r²SCAN is typically 20 to 30% too narrow, by our tests."], "caution": "Some of these results are doubtful; see the notes after them.", "structure": {"cell": {"a": 3.929, "c": 8.862}, "sites": [["Tb", "1a", 0, 0, 0], ["Ho", "1b", 0.5, 0.5, 0.2448], ["Zn", "2c", 0.5, 0, 0.6235], ["As", "1a", 0, 0, 0.4429], ["As", "1b", 0.5, 0.5, 0.8049], ["O", "2c", 0.5, 0, 0.1257]], "relaxed_in": "r²SCAN", "starting_structure": "a calculated one from the Open Quantum Materials Database"}, "values": {"refractive_index_at_long_wavelengths": 3.03, "electronic_permittivity": 9.15, "refractive_index_at_589_nm": 3.4, "refractive_index_at_589_nm_by_polarisation": {"across c": 3.5, "along c": 3.17}, "birefringence_at_long_wavelengths": 0.173, "birefringence_at_589_nm": 0.331, "abbe_number": null, "onset_of_direct_absorption_at_1_per_μm_eV": 2.45, "onset_above_band_gap_eV": 0.69, "onset_of_direct_absorption_at_10_per_μm_eV": 2.95, "direct_absorption_at_589_nm_per_μm": 0.11, "efficiency_of_an_ideal_solar_cell_0.5_μm_thick_by_direct_absorption_percent": 10.1}, "ground_state": {"method": "r²SCAN", "program": "our DFT code", "energy_above_hull_meV_per_atom": 0, "magnetic_order_without_4f_moments": "none"}, "notes_on_the_results": {"notes": ["Every transition is moved up by 0.19 eV, which makes the least direct gap 1.76 eV, as in HSE06. That is also its band gap, to within 0.02 eV.", "The transition across r²SCAN's least direct gap, at Γ, is weak: its Kane energy 2|p|²/m is 0.06 eV, as a mean over polarisations (0.09 across c and 0.00 along c). That is summed over the 2 transitions within about 0.03 eV of the lowest. The first transition at that point whose mean Kane energy is 1 eV or more lies 0.64 eV higher.", "Direct absorption that is under 1 per μm, but can still matter in a thick piece, begins at the least direct gap of 1.76 eV.", "Some polarisation reaches 1 per μm at 2.43 eV, and at 2.96 eV all of them do, a spread of 0.54 eV. By axis, it is first reached at 2.43 eV across c and 2.96 eV along c.", "Up to 9 eV, the mean ε₂, smoothed by 0.1 eV, has peaks of 9.0 at 3.2 eV and 24 at 4.4 eV.", "Light of 589 nm lies above the direct gap, so the index there is the real part of a complex one, which we haven't tested and which can change fast with the wavelength. The mean index rises by 0.4200 from 656 to 486 nm, for an Abbe number of 5.7, which doesn't count, since the crystal absorbs at or near those wavelengths.", "Sunlight (AM1.5G) offers 21.0 mA/cm² above the band gap of 1.75 eV, of which a film 500 nm thick on a mirror, with no reflection at its front, absorbs 7.7. With only the radiative loss of a perfect absorber with that gap, a film's efficiency would be 10.1%."]}, "run_times": {"this_property": ["Our DFT code, HSE06 single point with band energies (8 atoms, 64 k-points, bands at 1 k-point): 50 s on 16 vCPUs (Intel Xeon).", "Our DFT code, r²SCAN single point with independent-particle optics, 2 runs (8 atoms, 128 k-points): 27 s (1 k-point for the optics, 23 empty bands) and 5.2 min (39 empty bands, k·p interpolation between the k-points) on 4 vCPUs (Intel Xeon).", "Together these used 36 vCPU-minutes."]}}